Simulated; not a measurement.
{"formula": "TlNiNpSe3", "space_group": "P2_1/m", "property": "Mössbauer parameters", "of": {"nucleus": "237Np"}, "method": {"name": "r²SCAN+rVV10", "program": "dft", "known_error": "In our tests its isomer shifts missed 6 measured ones by 6 mm/s on average, of a range of 92."}, "notes": ["The parameters are for atoms at rest. They are calculated with harder PAW data than usual. Velocities are for the γ ray of 59.54 keV. The coupling is eQVzz, for the ground level's tabulated quadrupole moment Q of +3886 mb (Stone, IAEA, INDC(NDS)-0833, 2021).", "The isomer shift is against NpAl₂, from the density at the nucleus by a straight line that is fitted to the measured shifts of 6 sites. So few sites, of which only one is in a metal, make the known error itself unsure. The one of Np(VI) was missed by 16 mm/s when it was left out of the fit. We haven't compared this nucleus's calculated couplings with measured ones.", "Spin–orbit coupling is left out, which can move the gradients at and beside Tl and Np. In our tests it moved some heavy elements' by next to nothing, and Bi's in Bi₂Se₃ by over half.", "The gradients are those of the magnetic state, whose order, uneven filling of the orbitals or slight distortion can give a site a gradient or an asymmetry that the structure's symmetry forbids.", "The remaining notes are on the crystal's structure and ground state.", "A partly filled 5f shell has several states in r²SCAN, and a calculation can end in one that is up to 0.1 eV per atom above the lowest, with another gap and another ranking of the magnetic orders.", "The ground state's moments on neptunium are the spins alone, without the orbital moments that spin–orbit coupling brings. The real moments on neptunium, and their order, may be quite different, or they may vanish.", "r²SCAN puts the filled 5f levels of neptunium too high and the empty ones too low, which can close a gap.", "Without a U, r²SCAN+rVV10 can turn an insulating sulfide or selenide with moments into a metal, as r²SCAN did GaV₄S₈ in our tests, though most such metals had no gap in HSE06 either.", "r²SCAN+rVV10 can give a metal moments that are too large, or that the real one lacks, and can choose the wrong order."], "caution": "The crystal's structure or ground state is in some doubt; see the notes after the results.", "structure": {"cell": {"a": 9.136, "b": 4.049, "c": 9.208, "beta": 106.55}, "sites": [["Tl", "2e", 0.1901, 0.25, 0.2236], ["Ni", "2e", 0.0789, 0.25, 0.5848], ["Np", "2e", 0.6739, 0.25, 0.1615], ["Se", "2e", 0.1122, 0.25, 0.8547], ["Se", "2e", 0.5491, 0.25, 0.8332], ["Se", "2e", 0.8091, 0.25, 0.4795]], "relaxed_in": "r²SCAN+rVV10", "starting_structure": "a calculated one from the Alexandria database"}, "values": {"sites": {"Np": {"isomer_shift_mm_per_s": 11, "quadrupole_coupling_mm_per_s": null}}}, "ground_state": {"method": "r²SCAN+rVV10", "program": "dft", "energy_above_hull_meV_per_atom": 53, "magnetic_order": "antiferromagnetic", "kind_of_order_is_decided_in_this_method": false}, "notes_on_the_results": {"notes": ["At Np the calculation gives a quadrupole coupling eQVzz of +13.85 mm/s, from Vzz = +7.08 at 41° to its shortest bond (to Se) and η = 0.61 (a coarser mesh of k-points changes it by 3.17 mm/s), with Vzz in 10²¹ V/m².", "No quadrupole coupling is given as a value, since the f shell may be partly filled, and this calculation can't be relied on for which of its orbitals are filled.", "No hyperfine field is given, since at Np it usually comes mostly from the 5f electrons' orbital moment, which needs spin–orbit coupling.", "The remaining notes are on the crystal's structure and ground state.", "The magnetic order is undecided, since the lowest states are too close to rank with confidence."]}, "run_times": {"this_property": ["r²SCAN+rVV10 single point with electric field gradients, with its SCF unconverged, 2 runs (24 atoms, spin-polarised, 800 eV cutoff): 17 min (144 k-points) and 49 min (288 k-points) on 32 vCPUs (Intel Xeon).", "r²SCAN+rVV10 single point with electric field gradients, 2 runs (24 atoms, spin-polarised, 800 eV cutoff): 46 min (144 k-points) and 51 min (288 k-points) on 32 vCPUs (Intel Xeon).", "Together these used 87 vCPU-hours."]}}